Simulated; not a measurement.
{"formula": "Ca2Ir5InB2", "space_group": "P4/mbm", "property": "plasma frequency and Fermi velocity", "method": {"name": "r²SCAN", "program": "The DFT code and BoltzTraP2 26.3.1", "known_error": "In our tests on 28 metals, its plasma frequencies missed the measured ones by 13% in the median and were mostly too high, most of all in the magnets Fe and FeSn, at 1.7 and 2.6 times the measured."}, "notes": ["BoltzTraP2 interpolated the bands from 504 irreducible k-points. The sums over the Fermi surface are at 300 K, without spin–orbit coupling. The plasma frequency is Drude's, unscreened. All electrons are taken to have one mean free path λ, which isn't calculated. Correlations that make electrons heavier are left out."], "structure": {"cell": {"a": 9.9, "c": 3.012}, "sites": [["Ca", "4g", 0.1783, 0.6783, 0], ["Ir", "2c", 0, 0.5, 0.5], ["Ir", "8j", 0.0685, 0.2283, 0.5], ["In", "2a", 0, 0, 0], ["B", "4g", 0.3797, 0.8797, 0]], "relaxed_in": "r²SCAN", "starting_structure": "a calculated one from the Alexandria database"}, "values": {"plasma_frequency_eV": 4.33, "rms_fermi_velocity_1e5_m_per_s": 6.89, "resistivity_times_mean_free_path_1e-16_ohm_m2": 18.9, "lowest_plasma_frequency_eV": 4.05, "highest_plasma_frequency_eV": 4.85, "resistivity_times_mean_free_path_along_best_axis_1e-16_ohm_m2": 15.4, "resistivity_times_mean_free_path_along_worst_axis_1e-16_ohm_m2": 21.2}, "ground_state": {"method": "r²SCAN", "program": "dft", "energy_above_hull_meV_per_atom": 70, "magnetic_order": "none"}, "notes_on_the_results": {"notes": ["The plasma frequency is 4.05 eV in the ab plane and 4.85 along c, with a root mean square of 4.33. On their own k-mesh, these sums have 0.22 states per eV and atom at the Fermi level.", "The resistivity times λ is 21.2 × 10⁻¹⁶ Ω m² in the ab plane and 15.4 along c, with a harmonic mean of 18.9."]}, "run_times": {"this_property": ["r²SCAN single point with band energies, 7 runs (20 atoms, 144 k-points): from 22 s (bands at 42 k-points) to 1.7 min (bands at 320 k-points) on 16 vCPUs (Intel Xeon), summing to 7.9 min.", "BoltzTraP2, band interpolation and Boltzmann transport, 4 runs (20 atoms): from 4 s (10 bands, 42 irreducible k-points) to 8 s (11 bands, 200 irreducible k-points) on 4 vCPUs (AMD EPYC), summing to 25 s.", "Together these used 2.1 vCPU-hours."]}}